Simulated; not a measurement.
{"formula": "Cd8Te7Se", "space_group": "F-43m", "property": "band gap's change with temperature", "method": {"name": "the non-adiabatic theory of Allen, Heine and Cardona, with r²SCAN's electrons and harmonic phonons from displaced atoms in a supercell, and a learned potential's thermal expansion", "program": "VASP 6.6.1, with our DFT code for the Born charges, the electronic permittivity and the expansion's effect on the gap; UPET 0.3.1 for the learned potentials; phonopy 4.13.0 to test the phonons; and our own scripts for the force constants, the longest polar waves, Fröhlich's estimate and the expansion", "known_error": "In our tests on tetrahedral group IV, III–V and II–VI semiconductors, 12 slopes near 300 K were typically 12% off measurement, mostly too gentle, and 15 zero-point shifts 40% off (most against the values in Miglio et al., arXiv:2011.12765), mostly too large in size, but other crystals may err far more: in LiH the method missed nearly all of the gap's measured fall from 0 to 300 K."}, "notes": ["Each shift, and each change of the cell, is from the static crystal, whose atoms are at rest. A band edge's shift is positive upward in energy. The edges' wave vectors are the ground state's, and a real or warm crystal may order its valleys otherwise. Excitons, spin–orbit coupling and the phonons' anharmonicity are left out.", "The thermal expansion is by the quasi-harmonic approximation to first order, in the learned potential PET-OMAD, on a structure that the potential relaxed and DFT didn't. Its strains are put on the cell that is given, and DFT gives their effect on the gap.", "Such potentials' expansions are typically 10 to 20% off measurement, and sometimes far more.", "The phonons were calculated in one supercell, of 64 atoms and with one wave vector for its electrons, and interpolated to a mesh of 8×8×8, with a correction for longer polar waves.", "The interpolation has the atoms' dipoles but not their quadrupoles, which overstates the piezoelectric coupling to sound, and can steepen the gap's fall by a few hundredths of a meV/K.", "With Te, spin–orbit coupling can change an edge and its shift.", "The vibrations are calculated without rVV10, in the cell that was relaxed with it.", "Fröhlich's binding, αħω, is what the field of the polar phonons alone would give a carrier at its band edge, and is only for comparison. Its mass is the square of the mean of √m over directions and over the edge's bands, a polar phonon's energy from the edge.", "The gap at 300 K is the ground state's gap without spin–orbit coupling plus the shift, so it has that gap's error.", "The remaining notes are on the crystal's structure and ground state.", "Without spin–orbit coupling, a narrow gap in r²SCAN+rVV10 of a compound of Sb, Te, Hg or Tl can be too wide as well as too narrow.", "With spin–orbit coupling a gap in r²SCAN+rVV10 is usually too narrow, so it needn't be nearer the real one than the gap without."], "caution": "The crystal's structure or ground state is in some doubt; see the notes after the results.", "values": {"slope_at_300_K_meV_per_K": -0.29, "zero_point_shift_meV": -46, "shift_at_300_K_meV": -114, "change_from_0_to_300_K_meV": -68, "band_gap_at_300_K_in_r²SCAN+rVV10_eV": 0.87, "by_vibrations_at_a_fixed_lattice": {"slope_at_300_K_meV_per_K": -0.26, "zero_point_shift_meV": -40, "shift_at_300_K_meV": -104}, "by_thermal_expansion": {"slope_at_300_K_meV_per_K": -0.03, "zero_point_shift_meV": -7, "shift_at_300_K_meV": -10}, "valence_edge_at_a_fixed_lattice": {"slope_at_300_K_meV_per_K": 0.17, "zero_point_shift_meV": 24, "shift_at_300_K_meV": 63}, "conduction_edge_at_a_fixed_lattice": {"slope_at_300_K_meV_per_K": -0.1, "zero_point_shift_meV": -16, "shift_at_300_K_meV": -41}, "frohlich_coupling": {"hole": 0.74, "electron": 0.31}, "frohlich_binding_meV": {"hole": 16, "electron": 7}, "frohlich_mass_m_e": {"hole": 0.55, "electron": 0.096}, "mean_electronic_permittivity": 7.4, "mean_static_permittivity": 10.5, "mean_polar_phonon_meV": 21, "mean_phonon_meV": 13, "rms_displacement_along_one_axis_pm": {"Se": {"0 K": 4.6, "300 K": 12.6}, "Cd": {"0 K": 4.8, "300 K": 15.1}, "Te": {"0 K": 4.2, "300 K": 12.9}}, "volume_change_in_a_learned_potential_percent": {"0 K": 0.29, "300 K": 0.46}}, "structure": {"cell": {"a": 12.931}, "sites": [["Cd", "16e", 0.1254, 0.1254, 0.1254], ["Cd", "16e", 0.6201, 0.6201, 0.6201], ["Te", "4a", 0, 0, 0], ["Te", "24g", 0.5011, 0.25, 0.25], ["Se", "4b", 0.5, 0.5, 0.5]], "relaxed_in": "r²SCAN+rVV10", "starting_structure": "an ordered model of a disordered alloy, made by putting other elements into a structure from the Materials Project or the Crystallography Open Database and relaxing it with the learned potential PET-OMat"}, "ground_state": {"method": "r²SCAN+rVV10", "program": "our DFT code", "energy_above_hull_meV_per_atom": 7, "band_gap_eV": 0.98, "band_gap_with_spin_orbit_eV": 0.73, "magnetic_order": "none"}, "notes_on_the_results": {"notes": ["A second learned potential, PET-MAD, gives its own expansion, likewise of a structure that it relaxed, which moves the gap by −7 meV at 0 K and −16 meV at 300 K, with a slope of −0.047 meV/K.", "Halving that mesh moves the shifts at 0 and 300 K by 18 and 7 meV, and the slope by 0.05 meV/K.", "In VASP's runs for the vibrations, the gap between the wave vectors of the ground state's edges is 1.01 eV before any shift.", "The remaining notes are on the crystal's structure and ground state.", "The ground state's band edges weren't searched for again with spin–orbit coupling, so its gap with that may be too wide."]}, "run_times": {"this_property": ["Our DFT code, r²SCAN single point (16 atoms, 4×4×4 k-mesh): 27 s on 4 vCPUs (AMD EPYC).", "Our DFT code, r²SCAN DFPT permittivity and Born charges with their ground state (16 atoms, 4×4×4 k-mesh, 6×6×6 k-mesh for the density and further k-points of its own for the field's response): 2.7 min on 16 vCPUs (AMD EPYC).", "The learned potential PET-OMAD, relaxation, and quasi-harmonic phonons in supercells (16-atom unit cell): 49 s on 4 vCPUs (AMD EPYC).", "Our DFT code, r²SCAN+rVV10 single point, 7 runs (16 atoms, 4×4×4 k-mesh): 18 to 34 s each on 4 vCPUs (AMD EPYC), summing to 3.0 min.", "Our DFT code, r²SCAN+rVV10 single point with band energies, 7 runs (16 atoms, 4×4×4 k-mesh, bands at 8 k-points): 20 to 32 s each on 4 vCPUs (AMD EPYC), summing to 3.0 min.", "The learned potential PET-MAD, relaxation, and quasi-harmonic phonons in supercells (16-atom unit cell): 79 s on 4 vCPUs (Intel Xeon)."]}}